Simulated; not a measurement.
{"formula": "Fe3Rh4Zn", "space_group": "Pmmm", "property": "orbital make-up of the electronic states", "method": {"name": "r²SCAN, with Löwdin's projections of the states", "program": "our DFT code", "known_error": "In our tests on 61 crystals, our DFT code and VASP agreed within 0.05 eV on a centre and 1 point on a share nine times in ten, but another choice of orbitals often changes a share by 10 to 60% of itself, and typically moves a centre by 0.1 eV, or by 0.3 for an early metal's d and 0.7 for a metal's p."}, "notes": ["Our DFT code projects the states on free atoms' orbitals, made orthogonal by Löwdin's method, and our own script averages over energy, so counts and shares are approximate.", "A shell's centre is the mean energy of the middle 80% of its filled states, over all its element's atoms, and its marks are the means around their 10% and 90% points. Its count includes its share of the bonds, so a formally empty shell has one too.", "In our tests against measurement (in arXiv:1505.05245 and arXiv:2007.11150), r²SCAN put the d states of Zn and Cd 1.6 to 3.2 eV too high.", "Energies are from the Fermi level, and states are counted down to −12 eV, or −17 for Zn 3d. A shell may have gaps between its marks, so its centre is a mean and needn't be a level. Weight in a distant band can pull a mark far out, and the centre too.", "Densities of states are of both spins, and are converged to about 5%, except beside narrow peaks and in dips. Those at the Fermi level are averaged over about 0.1 eV, so beside a steep edge they take in its tail.", "The rest of the states lies in shells that aren't named, such as most elements' outer s, or in no orbital, as between the atoms. Most metals' empty p shells aren't projected on, so their neighbours' counts and shares take in part of that weight.", "The remaining notes are on the crystal's structure and ground state.", "r²SCAN puts the magnetic metals Cr, Fe and Co too low in energy beside many of their compounds, so one that has been made can seem unstable, most of all where that element is among its competing phases.", "r²SCAN can give a metal moments that are too large, or that the real one lacks, and can choose the wrong order."], "caution": "The crystal's structure or ground state is in some doubt; see the notes after the results.", "values": {"filled_shells": {"Fe 3d": {"electrons_per_atom": 6.4, "centre_eV": -4.08, "lower_mark_eV": -5.8, "upper_mark_eV": -1.7}, "Rh 4d": {"electrons_per_atom": 8.5, "centre_eV": -3.02, "lower_mark_eV": -5.5, "upper_mark_eV": -1.3}, "Zn 3d": {"electrons_per_atom": 10.0, "centre_eV": -7.18, "lower_mark_eV": -7.4, "upper_mark_eV": -6.1}}, "states_at_the_fermi_level_per_eV_per_atom": 0.3, "mean_states_per_eV_per_atom_in_ranges_from_the_fermi_level": {"−1.5 to 0 eV": 0.66, "−0.3 to 0 eV": 0.2, "0 to 0.3 eV": 0.62, "0 to 1.5 eV": 1.03}, "shares_at_the_fermi_level_percent": {"Fe 3d": 61, "Rh 4d": 21, "the rest": 18}, "states_at_the_fermi_level_per_eV_per_atom_of_its_element": {"Fe 3d": 0.48, "Rh 4d": 0.12, "Zn 3d": 0.007}}, "structure": {"cell": {"a": 2.994, "b": 4.237, "c": 8.444}, "sites": [["Fe", "1a", 0, 0, 0], ["Fe", "2r", 0, 0.5, 0.2536], ["Rh", "1f", 0.5, 0.5, 0], ["Rh", "1h", 0.5, 0.5, 0.5], ["Rh", "2s", 0.5, 0, 0.2441], ["Zn", "1c", 0, 0, 0.5]], "relaxed_in": "r²SCAN", "starting_structure": "a calculated one from the Alexandria database"}, "ground_state": {"method": "r²SCAN", "program": "our DFT code", "energy_above_hull_meV_per_atom": 17, "magnetic_order": "ferromagnetic"}, "notes_on_the_results": {"notes": ["Within 1.5 eV of the Fermi level the density of states, per eV and atom and averaged over about 0.1 eV, is highest (1.33) at the lower end of that range. Within 1.5 eV of the Fermi level it is lowest (0.15) at −0.30 eV.", "The remaining notes are on the crystal's structure and ground state.", "The crystal lies 17 meV per atom above another structure of this formula, one built by analogy with a form of Sc₃Rh₄Zn, in space group R-3m.", "The ground state leaves out spin–orbit coupling, which is strong on Rh, and can change or remove the moments, and with them the order and any gap."]}, "run_times": {"this_property": ["Our DFT code, r²SCAN single point with density of states (8 atoms, 540 k-points, 2,816-point k-mesh for the density of states, spin-polarised): 70 s on 16 vCPUs (Intel Xeon)."]}}